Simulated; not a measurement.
{"formula": "C9H14F5PSe", "space_group": "P-1", "property": "band gap", "method": {"name": "HSE06, without phonons or spin–orbit coupling, but for the values that name the coupling", "program": "dft", "known_error": ""}, "notes": ["Coordinates of k are in the reciprocal axes of the conventional cell."], "values": {"band_gap_eV": 3.94, "gap_type": "indirect, but nearly direct", "valence_top_at": "Γ", "conduction_bottom_at": "zone-boundary point k = (0, 0.5, 0.5)", "least_direct_gap_eV": 3.95, "least_direct_gap_at": "Γ", "band_gap_with_spin_orbit_eV": 3.92}, "structure": {"cell": {"a": 6.869, "b": 7.568, "c": 12.251, "alpha": 77.03, "beta": 78.41, "gamma": 73.89}, "sites": [["C", "2i", 0.0323, 0.2572, 0.0501], ["C", "2i", 0.0869, 0.2429, 0.3617], ["C", "2i", 0.1072, 0.6036, 0.6573], ["C", "2i", 0.1576, 0.1886, 0.1282], ["C", "2i", 0.1917, 0.7367, 0.9422], ["C", "2i", 0.2734, 0.3243, 0.3443], ["C", "2i", 0.3833, 0.9142, 0.284], ["C", "2i", 0.3938, 0.8121, 0.4061], ["C", "2i", 0.4401, 0.7777, 0.2017], ["H", "2i", 0.0663, 0.1644, 0.4486], ["H", "2i", 0.089, 0.5179, 0.7415], ["H", "2i", 0.1344, 0.5115, 0.5959], ["H", "2i", 0.241, 0.6599, 0.6473], ["H", "2i", 0.2385, 0.4315, 0.3969], ["H", "2i", 0.308, 0.3919, 0.2566], ["H", "2i", 0.289, 0.72, 0.4306], ["H", "2i", 0.3266, 0.6955, 0.2163], ["H", "2i", 0.3557, 0.9068, 0.467], ["H", "2i", 0.4105, 0.2197, 0.368], ["H", "2i", 0.4525, 0.8482, 0.1135], ["H", "2i", 0.4116, 0.3176, 0.7851], ["H", "2i", 0.4508, 0.2738, 0.5877], ["H", "2i", 0.487, 0.0077, 0.2609], ["P", "2i", 0.1243, 0.064, 0.275], ["Se", "2i", 0.1043, 0.0861, 0.6857], ["F", "2i", 0.1093, 0.3327, 0.9467], ["F", "2i", 0.2196, 0.9, 0.9538], ["F", "2i", 0.2694, 0.6059, 0.0262], ["F", "2i", 0.3014, 0.6934, 0.8445], ["F", "2i", 0.3509, 0.2084, 0.0926]], "relaxed_in": "r²SCAN+rVV10", "starting_structure": "a measured one from the Crystallography Open Database"}, "ground_state": {"method": "r²SCAN+rVV10", "program": "dft", "energy_above_hull_meV_per_atom": 234, "band_gap_eV": 3.12, "magnetic_order": "none"}, "notes_on_the_results": {"notes": ["The gap with spin–orbit coupling is HSE06's, less the 0.02 eV that the coupling takes from the gap in r²SCAN on this structure.", "The remaining notes are on the crystal's structure and ground state.", "Its volume ends 5% smaller than in the measured structure from which it began. The calculation leaves out thermal and zero-point expansion."]}, "run_times": {"this_property": ["HSE06 single point with band energies (60 atoms, 12 k-points, bands at 7 k-points): 34 s on 16 vCPUs (AMD EPYC).", "r²SCAN single point, 2 runs (60 atoms): 6 s (18 k-points) and 18 s (80 k-points) on 16 vCPUs (AMD EPYC).", "r²SCAN single point with band energies, 2 runs (60 atoms, 18 k-points): 11 s (bands at 37 k-points) and 23 s (bands at 94 k-points) on 16 vCPUs (AMD EPYC).", "r²SCAN+SOC single point with band energies (60 atoms, 18 k-points, with a search for the band edges over many further k-points): 30 s on 16 vCPUs (AMD EPYC).", "Together these used 33 vCPU-minutes.", "Of these, the runs added for a study of the band edges with spin–orbit coupling (methods run: r²SCAN, r²SCAN+SOC) used 23 vCPU-minutes.", "A calculation may also rest on runs that weren't added for it."]}}